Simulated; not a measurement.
{"formula": "Zn2V2O7", "space_group": "C2/m", "property": "pair of antisites", "of": {"defect": "V and Zn on each other's sites", "charge": 0}, "method": {"name": "r²SCAN supercell, relaxed in a fixed cell", "program": "dft", "known_error": "It wasn't checked against measurement; in seven tests a larger cell changed it by up to 0.34 eV, and may change it by more where the two atoms aren't neighbours or leave their sites."}, "notes": ["Only the neutral defect was calculated, though in a crystal with a gap a charged one may cost less.", "The remaining notes are on the crystal's structure and ground state.", "In our tests on thirteen oxides of pentavalent V, the gap in r²SCAN was from 13% narrower than the measured one to 30% wider, and more often wider."], "values": {"energy_to_exchange_two_nearby_atoms_eV": null}, "structure": {"cell": {"a": 6.576, "b": 8.436, "c": 4.98, "beta": 105.38}, "sites": [["Zn", "4g", 0, 0.3145, 0], ["V", "4i", 0.2353, 0, 0.4005], ["O", "2c", 0, 0, 0.5], ["O", "4i", 0.4223, 0, 0.7234], ["O", "8j", 0.2224, 0.1672, 0.2091]], "relaxed_in": "r²SCAN", "starting_structure": "a calculated one from the Materials Project"}, "ground_state": {"method": "r²SCAN", "program": "dft", "energy_above_hull_meV_per_atom": 23, "magnetic_order": "none"}, "notes_on_the_results": {"notes": ["Its energy isn't settled. Of the 19 atoms over 5.1 Å away, it moves 1 by more than the 0.5 Å that is allowed. The largest such move is O's 0.59 Å, so the supercell may be too small for it, or the crystal unstable. The crystal itself has a lower form, into which the defect lets it relax. With both atoms back on their own sites, the supercell of 88 atoms relaxes to 4 meV per atom under the crystal, or 0.37 eV in all. There Zn has moved furthest, by 0.35 Å, and to within 0.1 Å the space group is P-1. In a supercell of 88 atoms that repeats every 10.4 Å, the calculation gave 1.70 eV for the exchange of V–Zn (3.43 Å). The swap is set against the supercell relaxed without it, which lies 0.37 eV under the undistorted crystal. A lone swap's energy in this crystal may be very different, so nothing here counts as a value. A learned potential (PET-OMat) finds the crystal itself ready to distort, as DFT does, so DFT started from the undistorted crystal. Other minima weren't looked for, and one may be lower.", "The remaining notes are on the crystal's structure and ground state.", "The crystal lies 23 meV per atom above another structure of this formula, one from the Materials Project in space group C2/c."]}, "run_times": {"this_property": ["The learned potential PET-OMat, relaxations of a supercell with an antisite pair (88 atoms, 3 defect positions): 91 s on 16 vCPUs (AMD EPYC).", "r²SCAN relaxation in a fixed cell, 4 runs (88 atoms, 9 k-points): from 90 s (10 steps) to 2.8 min (12 steps) on 16 vCPUs (AMD EPYC), summing to 8.8 min.", "r²SCAN single point, 8 runs (88 atoms): from 58 s (18 k-points) to 78 s (9 k-points, spin-polarised) on 16 vCPUs (AMD EPYC), summing to 9.1 min.", "r²SCAN single point, 2 runs (11 atoms): 7 s (72 k-points) and 10 s (144 k-points) on 4 vCPUs (AMD EPYC).", "Together these used 5.2 vCPU-hours.", "Its runs, timed or not, include those on the perfect crystal."]}}